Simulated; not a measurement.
{"material": "TiNBr on Bi₂Te₂Se", "family": "stacked monolayers of unlike semiconductors", "design": {"first": "Bi2Te2Se", "second": "TiNBr"}, "what": "The band offsets of one monolayer on another. The barrier for an electron is the second sheet's conduction edge less the first's, and for a hole the first's valence edge less the second's. Where a sheet's two faces are of different elements, the one named last faces the other sheet. A polar sheet's free structure may be given either way up. No sheet's stability was tested. Structures are Cartesian, in Å.", "method": "The programs are VASP 6.6.1 (our patched build r9) and our DFT code, both without spin polarisation. Each free sheet is relaxed in r²SCAN+rVV10 in VASP, within its structure type, after a rough relaxation in PBEsol. Its band edges against the vacuum are from HSE06 in VASP, plus a shift by spin–orbit coupling. Its r²SCAN edges, which are given for comparison, are also VASP's, without the coupling. For Bi₂Te₂Se, the spin–orbit shift is the difference between HSE06's bands with and without the coupling, in our DFT code. That sheet's bands are then interpolated onto a finer k-mesh, with the help of r²SCAN's bands with the coupling, also from our DFT code. For TiNBr, the spin–orbit shift is from r²SCAN in VASP. A slightly strained common cell gives the spacing, the binding and the dipole that joining makes, which is added to the offsets. The stack is relaxed in r²SCAN+rVV10 in VASP, with no dipole correction, and then in our DFT code, with a dipole correction, to forces of 0.03 eV/Å. Its binding and dipole are from single points in r²SCAN+rVV10 in our DFT code, with a dipole correction and without spin–orbit coupling. The common cell stands for a twisted or incommensurate stack, on which the spacing and binding depend. The sheets' mixing of states and screening of each other are left out, as are excitons, and an alloy is one ordered cell. The check against measurements used only VASP, with spin–orbit shifts from r²SCAN, so the steps in our DFT code are untested against measurement.", "check_against_measurements": {"summary": "No barrier for electrons was scored against a measurement in this family. Five between dichalcogenides of Mo, W or Pt were missed by 0.07 eV on average (Baranowski 2017, Li 2021, Catanzaro 2023, Zhao 2024, Zhang 2025). The one that was found for another sheet, from MoS₂ into BN, is converted from two measurements for holes that disagree (Xing 2020, Huberich 2026), and the calculation is 1.3 eV under their mean. The barrier for holes failed its check, mostly through doubtful measurements that it missed by up to 2.8 eV, as from WSe₂ into SnS₂ (Zribi 2019). It was 0.4 to 0.5 eV too small into BN from three dichalcogenides (Ulstrup 2019, Sushko 2020, Magorrian 2022), and 0.4 too large from MoSe₂ into PbI₂ (Xiao 2020). From WS₂ into GaS it is 0.97 eV, against 0.58 for stoichiometric GaS and 0.92 for a sulphur-poor film (Lu 2021). The least change below is a guess from those misses. No binding energy was checked.", "properties": {"barrier for electrons": {"bar": "unchecked", "least_change_taken_as_resolved": "0.6 eV"}}, "failed": {"barrier for holes": "an error in a change of 1.12 eV, against a bar of 0.35 and 1.07 for predicting no change, mostly through three doubtful measurements among nine"}}, "caution": "Some of these results are doubtful; see the notes after them.", "first": {"name": "Bi2Te2Se", "formula": "Bi2Te2Se", "structure_type": "five planes, like Bi₂Te₃", "edges_against_the_facing_vacuum_eV": {"r2SCAN": {"valence": -5.644, "conduction": -4.463}, "HSE06": {"valence": -5.813, "conduction": -4.451}, "HSE06_with_spin_orbit_shift": {"valence": -5.609, "conduction": -5.103}}, "edges_in_this_cell's_zone": ["0.14 Å⁻¹ from Γ", "Γ"], "gap_eV": 0.506, "least_direct_gap_eV": 0.747, "vacuum_rise_from_far_to_facing_side_eV": 0.0, "before_relaxing": {"symbols": ["Te", "Bi", "Se", "Bi", "Te"], "cell": [[4.5, 0.0, 0.0], [-2.25, 3.897114, 0.0], [0.0, 0.0, 19.19308]], "positions": [[0.0, 0.0, 7.0], [0.0, 2.598076, 8.5], [2.25, 1.299038, 9.59654], [0.0, 0.0, 10.69308], [0.0, 2.598076, 12.19308]]}, "relaxed": {"symbols": ["Te", "Bi", "Se", "Bi", "Te"], "cell": [[4.287766, 0.0, 0.0], [-2.143883, 3.713314, 0.0], [0.0, 0.0, 21.246226]], "positions": [[0.0, 0.0, 7.0], [0.0, 2.475543, 8.760946], [2.143883, 1.237771, 10.623113], [-0.0, 0.0, 12.48528], [0.0, 2.475543, 14.246226]]}}, "second": {"name": "TiNBr", "formula": "TiNBr", "structure_type": "rectangular, like FeOCl", "edges_against_the_facing_vacuum_eV": {"r2SCAN": {"valence": -6.545, "conduction": -5.611}, "HSE06": {"valence": -6.939, "conduction": -5.342}, "HSE06_with_spin_orbit_shift": {"valence": -6.931, "conduction": -5.334}}, "edges_in_this_cell's_zone": ["Γ", "Γ"], "gap_eV": 1.597, "least_direct_gap_eV": 1.597, "vacuum_rise_from_far_to_facing_side_eV": -0.0, "before_relaxing": {"symbols": ["Ti", "Ti", "N", "Br", "N", "Br"], "cell": [[3.349, 0.0, 0.0], [0.0, 3.927, 0.0], [0.0, 0.0, 19.49912]], "positions": [[0.0, 0.0, 10.41612], [1.6745, 1.9635, 9.083], [0.0, 1.9635, 10.16616], [1.6745, 0.0, 12.49912], [1.6745, 0.0, 9.33296], [0.0, 1.9635, 7.0]]}, "relaxed": {"symbols": ["Ti", "Ti", "N", "Br", "N", "Br"], "cell": [[3.354744, 0.0, 0.0], [0.0, 3.920715, 0.0], [0.0, 0.0, 19.479949]], "positions": [[0.0, 0.0, 10.496397], [1.677372, 1.960358, 8.983553], [0.0, 1.960358, 10.085304], [1.677372, 0.0, 12.479949], [1.677372, 0.0, 9.394645], [0.0, 1.960358, 7.0]]}}, "alignment": "type II, with electrons in TiNBr and holes in Bi₂Te₂Se, 0.26 eV apart", "barriers_from_first_into_second_eV": {"electron": -0.243, "hole": 1.333}, "stack": {"principal_strains": [[0.0072, 0.0011], [-0.0011, -0.0071]], "spacing_A": 3.55, "rigid_binding_meV_per_A2": 11.53, "rise_of_second_sheet_by_the_dipole_eV": -0.011, "before_relaxing": {"symbols": ["Te", "Bi", "Se", "Bi", "Te", "Te", "Bi", "Se", "Bi", "Te", "Te", "Bi", "Se", "Bi", "Te", "Te", "Bi", "Se", "Bi", "Te", "Te", "Bi", "Se", "Bi", "Te", "Te", "Bi", "Se", "Bi", "Te", "Te", "Bi", "Se", "Bi", "Te", "Te", "Bi", "Se", "Bi", "Te", "Te", "Bi", "Se", "Bi", "Te", "Te", "Bi", "Se", "Bi", "Te", "Te", "Bi", "Se", "Bi", "Te", "Te", "Bi", "Se", "Bi", "Te", "Te", "Bi", "Se", "Bi", "Te", "Ti", "Ti", "N", "Br", "N", "Br", "Ti", "Ti", "N", "Br", "N", "Br", "Ti", "Ti", "N", "Br", "N", "Br", "Ti", "Ti", "N", "Br", "N", "Br", "Ti", "Ti", "N", "Br", "N", "Br", "Ti", "Ti", "N", "Br", "N", "Br", "Ti", "Ti", "N", "Br", "N", "Br", "Ti", "Ti", "N", "Br", "N", "Br", "Ti", "Ti", "N", "Br", "N", "Br", "Ti", "Ti", "N", "Br", "N", "Br", "Ti", "Ti", "N", "Br", "N", "Br", "Ti", "Ti", "N", "Br", "N", "Br", "Ti", "Ti", "N", "Br", "N", "Br", "Ti", "Ti", "N", "Br", "N", "Br", "Ti", "Ti", "N", "Br", "N", "Br", "Ti", "Ti", "N", "Br", "N", "Br"], "cell": [[15.500986, 0.0, 0.0], [-7.821377, 13.464924, 0.0], [0.0, 0.0, 30.191175]], "positions": [[-3.642582, 12.429161, 7.0], [-1.844919, 10.702888, 8.760946], [-4.226052, 10.01238, 10.623113], [-3.642582, 12.429161, 12.48528], [-1.844919, 10.702888, 14.246226], [0.536212, 11.393397, 7.0], [2.333876, 9.667125, 8.760946], [-0.047257, 8.976616, 10.623113], [0.536212, 11.393397, 12.48528], [2.333876, 9.667125, 14.246226], [4.715007, 10.357634, 7.0], [6.512671, 8.631361, 8.760946], [4.131538, 7.940853, 10.623113], [4.715007, 10.357634, 12.48528], [6.512671, 8.631361, 14.246226], [8.893802, 9.321871, 7.0], [10.691466, 7.595598, 8.760946], [8.310333, 6.905089, 10.623113], [8.893802, 9.321871, 12.48528], [10.691466, 7.595598, 14.246226], [-2.428388, 8.286107, 7.0], [-0.630725, 6.559835, 8.760946], [-3.011857, 5.869326, 10.623113], [-2.428388, 8.286107, 12.48528], [-0.630725, 6.559835, 14.246226], [1.750407, 7.250344, 7.0], [3.54807, 5.524071, 8.760946], [1.166938, 4.833563, 10.623113], [1.750407, 7.250344, 12.48528], [3.54807, 5.524071, 14.246226], [5.929202, 6.21458, 7.0], [7.726865, 4.488308, 8.760946], [5.345732, 3.797799, 10.623113], [5.929202, 6.21458, 12.48528], [7.726865, 4.488308, 14.246226], [10.107996, 5.178817, 7.0], [11.90566, 3.452544, 8.760946], [9.524527, 2.762036, 10.623113], [10.107996, 5.178817, 12.48528], [11.90566, 3.452544, 14.246226], [-1.214194, 4.143054, 7.0], [0.583469, 2.416781, 8.760946], [13.703322, 1.726273, 10.623113], [-1.214194, 4.143054, 12.48528], [0.583469, 2.416781, 14.246226], [2.964601, 3.10729, 7.0], [4.762264, 1.381018, 8.760946], [2.381132, 0.690509, 10.623113], [2.964601, 3.10729, 12.48528], [4.762264, 1.381018, 14.246226], [7.143396, 2.071527, 7.0], [8.941059, 0.345254, 8.760946], [-1.261451, 13.11967, 10.623113], [7.143396, 2.071527, 12.48528], [8.941059, 0.345254, 14.246226], [11.322191, 1.035763, 7.0], [5.298477, 12.774415, 8.760946], [2.917344, 12.083906, 10.623113], [11.322191, 1.035763, 12.48528], [5.298477, 12.774415, 14.246226], [0.0, 0.0, 7.0], [-6.023714, 11.738652, 8.760946], [7.096139, 11.048143, 10.623113], [0.0, 0.0, 12.48528], [-6.023714, 11.738652, 14.246226], [5.092034, 11.951809, 19.694778], [4.620919, 9.427135, 21.207622], [6.069706, 10.268693, 20.105871], [3.643247, 11.110251, 17.711226], [3.643247, 11.110251, 20.79653], [6.069706, 10.268693, 23.191175], [7.047378, 8.585578, 19.694778], [6.576264, 6.060904, 21.207622], [8.025051, 6.902462, 20.105871], [5.598591, 7.74402, 17.711226], [5.598591, 7.74402, 20.79653], [8.025051, 6.902462, 23.191175], [9.002723, 5.219347, 19.694778], [8.531608, 2.694673, 21.207622], [9.980395, 3.536231, 20.105871], [7.553936, 4.377789, 17.711226], [7.553936, 4.377789, 20.79653], [9.980395, 3.536231, 23.191175], [10.958067, 1.853116, 19.694778], [2.665575, 12.793366, 21.207622], [11.935739, 0.17, 20.105871], [9.50928, 1.011558, 17.711226], [9.50928, 1.011558, 20.79653], [11.935739, 0.17, 23.191175], [2.19446, 10.268693, 19.694778], [1.723345, 7.744019, 21.207622], [3.172132, 8.585577, 20.105871], [0.745673, 9.427135, 17.711226], [0.745673, 9.427135, 20.79653], [3.172132, 8.585577, 23.191175], [4.149804, 6.902462, 19.694778], [3.678689, 4.377788, 21.207622], [5.127477, 5.219346, 20.105871], [2.701017, 6.060904, 17.711226], [2.701017, 6.060904, 20.79653], [5.127477, 5.219346, 23.191175], [6.105148, 3.536231, 19.694778], [5.634034, 1.011557, 21.207622], [7.082821, 1.853115, 20.105871], [4.656361, 2.694673, 17.711226], [4.656361, 2.694673, 20.79653], [7.082821, 1.853115, 23.191175], [8.060493, 0.17, 19.694778], [-0.231999, 11.11025, 21.207622], [1.216788, 11.951808, 20.105871], [-1.209672, 12.793366, 17.711226], [-1.209672, 12.793366, 20.79653], [1.216788, 11.951808, 23.191175], [-2.658459, 11.951809, 19.694778], [-3.129574, 9.427135, 21.207622], [-1.680786, 10.268693, 20.105871], [-4.107246, 11.110251, 17.711226], [-4.107246, 11.110251, 20.79653], [-1.680786, 10.268693, 23.191175], [-0.703114, 8.585578, 19.694778], [-1.174229, 6.060904, 21.207622], [0.274558, 6.902462, 20.105871], [-2.151902, 7.74402, 17.711226], [-2.151902, 7.74402, 20.79653], [0.274558, 6.902462, 23.191175], [1.25223, 5.219347, 19.694778], [0.781115, 2.694673, 21.207622], [2.229902, 3.536231, 20.105871], [-0.196557, 4.377789, 17.711226], [-0.196557, 4.377789, 20.79653], [2.229902, 3.536231, 23.191175], [3.207574, 1.853116, 19.694778], [-5.084918, 12.793366, 21.207622], [4.185247, 0.17, 20.105871], [1.758787, 1.011558, 17.711226], [1.758787, 1.011558, 20.79653], [4.185247, 0.17, 23.191175], [-5.556033, 10.268693, 19.694778], [9.473838, 7.744019, 21.207622], [-4.578361, 8.585577, 20.105871], [8.496165, 9.427135, 17.711226], [8.496165, 9.427135, 20.79653], [-4.578361, 8.585577, 23.191175], [-3.600689, 6.902462, 19.694778], [11.429182, 4.377788, 21.207622], [-2.623016, 5.219346, 20.105871], [10.45151, 6.060904, 17.711226], [10.45151, 6.060904, 20.79653], [-2.623016, 5.219346, 23.191175], [-1.645344, 3.536231, 19.694778], [13.384527, 1.011557, 21.207622], [-0.667672, 1.853115, 20.105871], [12.406854, 2.694673, 17.711226], [12.406854, 2.694673, 20.79653], [-0.667672, 1.853115, 23.191175], [0.31, 0.17, 19.694778], [7.518493, 11.11025, 21.207622], [-6.533705, 11.951808, 20.105871], [6.540821, 12.793366, 17.711226], [6.540821, 12.793366, 20.79653], [-6.533705, 11.951808, 23.191175]]}, "relaxed": {"symbols": ["Te", "Bi", "Se", "Bi", "Te", "Te", "Bi", "Se", "Bi", "Te", "Te", "Bi", "Se", "Bi", "Te", "Te", "Bi", "Se", "Bi", "Te", "Te", "Bi", "Se", "Bi", "Te", "Te", "Bi", "Se", "Bi", "Te", "Te", "Bi", "Se", "Bi", "Te", "Te", "Bi", "Se", "Bi", "Te", "Te", "Bi", "Se", "Bi", "Te", "Te", "Bi", "Se", "Bi", "Te", "Te", "Bi", "Se", "Bi", "Te", "Te", "Bi", "Se", "Bi", "Te", "Te", "Bi", "Se", "Bi", "Te", "Ti", "Ti", "N", "Br", "N", "Br", "Ti", "Ti", "N", "Br", "N", "Br", "Ti", "Ti", "N", "Br", "N", "Br", "Ti", "Ti", "N", "Br", "N", "Br", "Ti", "Ti", "N", "Br", "N", "Br", "Ti", "Ti", "N", "Br", "N", "Br", "Ti", "Ti", "N", "Br", "N", "Br", "Ti", "Ti", "N", "Br", "N", "Br", "Ti", "Ti", "N", "Br", "N", "Br", "Ti", "Ti", "N", "Br", "N", "Br", "Ti", "Ti", "N", "Br", "N", "Br", "Ti", "Ti", "N", "Br", "N", "Br", "Ti", "Ti", "N", "Br", "N", "Br", "Ti", "Ti", "N", "Br", "N", "Br", "Ti", "Ti", "N", "Br", "N", "Br", "Ti", "Ti", "N", "Br", "N", "Br"], "cell": [[15.500986, 0.0, 0.0], [-7.821377, 13.464924, 0.0], [0.0, 0.0, 30.30881]], "positions": [[-3.655874, 12.439552, 7.051594], [-1.864798, 10.711948, 8.797944], [-4.236212, 10.022164, 10.651978], [-3.673601, 12.432489, 12.526555], [-1.867821, 10.710121, 14.282774], [0.516864, 11.414554, 7.043191], [2.311371, 9.685285, 8.787296], [-0.067956, 8.9806, 10.647532], [0.501447, 11.396235, 12.49783], [2.315981, 9.678327, 14.243714], [4.697762, 10.385608, 7.043101], [6.494798, 8.657613, 8.788433], [4.099998, 7.968112, 10.634039], [4.682197, 10.382942, 12.485474], [6.481227, 8.661718, 14.229151], [8.885327, 9.341139, 7.045186], [10.679242, 7.617555, 8.795443], [8.290295, 6.946857, 10.629867], [8.869999, 9.355869, 12.505881], [10.655533, 7.628755, 14.259032], [-2.434571, 8.296696, 7.042259], [-0.646094, 6.575785, 8.796807], [-3.021002, 5.896162, 10.644297], [-2.447848, 8.303495, 12.522916], [-0.645354, 6.576141, 14.271659], [1.735727, 7.267359, 7.038972], [3.526033, 5.54432, 8.789372], [1.14642, 4.844974, 10.654082], [1.728797, 7.260169, 12.49968], [3.547301, 5.533988, 14.228385], [5.910191, 6.238825, 7.041688], [7.706131, 4.51311, 8.787302], [5.308662, 3.816119, 10.64319], [5.904985, 6.243471, 12.461715], [7.695889, 4.516256, 14.193353], [10.095583, 5.195929, 7.047097], [11.888984, 3.473578, 8.798318], [9.490848, 2.792685, 10.640174], [10.084652, 5.218739, 12.472969], [11.848201, 3.49323, 14.229472], [-1.223565, 4.149662, 7.051887], [0.564223, 2.42973, 8.806729], [13.67977, 1.748333, 10.656638], [-1.237407, 4.165817, 12.510238], [0.541735, 2.440383, 14.270254], [2.946947, 3.117293, 7.052468], [4.737073, 1.391177, 8.799447], [2.357166, 0.692595, 10.665108], [2.937529, 3.11198, 12.503809], [4.735151, 1.383975, 14.251793], [7.119591, 2.090486, 7.050618], [8.916363, 0.361088, 8.792395], [-1.296496, 13.119951, 10.653973], [7.106073, 2.082452, 12.470827], [8.891239, 0.356155, 14.22006], [11.304419, 1.055736, 7.053122], [5.278372, 12.79326, 8.800015], [2.882074, 12.104444, 10.644541], [11.282263, 1.062594, 12.482596], [5.231825, 12.803333, 14.242704], [-7.83187, 13.477487, 7.057233], [-6.040795, 11.751009, 8.805859], [7.075685, 11.075092, 10.647422], [-7.855381, 13.487148, 12.52237], [-6.072572, 11.762111, 14.284687], [5.110025, 11.940474, 19.768531], [4.637182, 9.417294, 21.289146], [6.086305, 10.254606, 20.186274], [3.66284, 11.106119, 17.773887], [3.659729, 11.096878, 20.858413], [6.088455, 10.257428, 23.268852], [7.062395, 8.567488, 19.769013], [6.592459, 6.053401, 21.31417], [8.03984, 6.887269, 20.206873], [5.610255, 7.69129, 17.79756], [5.615633, 7.735342, 20.876194], [8.042556, 6.907136, 23.286951], [9.01909, 5.201222, 19.803599], [8.548139, 2.678829, 21.321214], [9.998868, 3.52177, 20.228139], [7.570556, 4.351618, 17.839064], [7.570763, 4.366509, 20.908229], [9.99989, 3.522071, 23.302424], [10.97739, 1.841738, 19.803142], [2.682231, 12.775243, 21.296145], [11.956022, 0.156494, 20.207422], [9.533835, 1.034913, 17.815902], [9.525526, 0.995468, 20.890074], [11.956354, 0.140201, 23.284216], [2.209982, 10.256985, 19.762769], [1.735265, 7.737835, 21.297634], [3.185996, 8.574115, 20.196722], [0.743699, 9.42181, 17.77914], [0.760469, 9.417344, 20.858786], [3.185588, 8.586962, 23.275921], [4.162806, 6.88738, 19.791853], [3.689911, 4.366975, 21.317106], [5.14108, 5.208497, 20.225516], [2.682569, 6.081705, 17.817092], [2.712384, 6.050248, 20.891468], [5.140812, 5.217051, 23.299422], [6.120144, 3.526982, 19.810392], [5.648412, 0.994309, 21.303221], [7.100467, 1.843282, 20.218043], [4.655328, 2.743708, 17.815294], [4.668935, 2.67981, 20.89641], [7.098466, 1.8265, 23.295582], [8.078016, 0.164056, 19.780888], [-0.216933, 11.09759, 21.283832], [1.23465, 11.941522, 20.189451], [-1.193498, 12.815711, 17.776885], [-1.193561, 12.779639, 20.863729], [1.232302, 11.929315, 23.272157], [-2.64085, 11.942994, 19.760123], [-3.115037, 9.416821, 21.282122], [-1.665056, 10.25773, 20.184805], [-4.085292, 11.097045, 17.770174], [-4.089797, 11.097664, 20.851564], [-1.666681, 10.259, 23.265128], [-0.690444, 8.572145, 19.767175], [-1.160788, 6.052458, 21.30314], [0.286215, 6.891956, 20.204816], [-2.156399, 7.738404, 17.782436], [-2.139052, 7.73276, 20.866221], [0.286691, 6.905906, 23.283348], [1.26485, 5.207555, 19.793839], [0.798871, 2.679536, 21.308854], [2.2454, 3.526202, 20.215028], [-0.186399, 4.368807, 17.803357], [-0.181184, 4.365756, 20.891819], [2.244337, 3.521209, 23.296345], [3.224862, 1.84576, 19.78664], [-5.065997, 12.776411, 21.287817], [4.204827, 0.159584, 20.195041], [1.795227, 0.994281, 17.791212], [1.778906, 0.998187, 20.877318], [4.20168, 0.141808, 23.277978], [-5.540124, 10.254288, 19.757027], [9.491054, 7.73576, 21.293968], [-4.564371, 8.57162, 20.187898], [8.515628, 9.394301, 17.770001], [8.512948, 9.414634, 20.855635], [-4.561203, 8.584984, 23.270233], [-3.58676, 6.884424, 19.776251], [11.449496, 4.366422, 21.315892], [-2.607548, 5.204839, 20.210145], [10.476252, 5.992642, 17.80167], [10.470607, 6.051375, 20.886285], [-2.605363, 5.217123, 23.29263], [-1.627255, 3.521317, 19.795921], [13.405822, 0.992911, 21.306317], [-0.646739, 1.838812, 20.211421], [12.45519, 2.635785, 17.822521], [12.429024, 2.682182, 20.898812], [-0.646873, 1.828158, 23.290812], [0.330301, 0.158735, 19.776838], [7.536623, 11.094724, 21.284432], [-6.514331, 11.938052, 20.1891], [6.584731, 12.770604, 17.791345], [6.560612, 12.778029, 20.868151], [-6.513561, 11.928768, 23.268449]]}}, "notes_on_the_results": {"warnings": ["Whatever its alignment is said to be, the junction has next to no gap, by HSE06's or r²SCAN's edges or at the k-points of the strained stack. Electrons can then cross between the sheets, which the stack's coarse k-mesh counts badly, so the dipole, the barriers and the type of alignment are unreliable."]}, "run_times": ["HSE06 bands of a free sheet in our DFT code, on 12×12 k-points (5 atoms): 20 s on 16 vCPUs (Intel Xeon).", "HSE06 bands of a free sheet with spin–orbit coupling in our DFT code, on 12×12 k-points (5 atoms): 940 s on 16 vCPUs (Intel Xeon).", "r²SCAN bands of a free sheet with spin–orbit coupling in our DFT code, on 24×24 k-points (5 atoms): 44 s on 16 vCPUs (AMD EPYC).", "relaxation in r²SCAN+rVV10, in our DFT code (161 atoms): 167 s on 32 vCPUs (AMD EPYC).", "single point in r²SCAN+rVV10, in our DFT code (161 atoms): 87 s on 32 vCPUs (AMD EPYC).", "single point in r²SCAN+rVV10, in our DFT code, 2 runs (65 to 96 atoms): 41 to 51 s each on 16 vCPUs (AMD EPYC)."]}